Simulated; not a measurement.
{"formula": "CaMgSiO4", "space_group": "Pnma", "property": "the elastic constants, and the bulk, shear and Young's moduli", "method": {"name": "small strains, starting from the crystal as relaxed in RPBE", "program": "our DFT code", "run_in": "RPBE", "as_run": ["Our DFT code strained the relaxed crystal, in RPBE."], "in_general": "The cell is strained slightly along each independent direction, its atoms are relaxed, and the elastic constants are read from the stresses, in the ground state's own method and magnetic order. The moduli are Hill's means for a dense polycrystal at 0 K. They say how a perfect crystal gives at first, and nothing of when it yields or breaks. Our DFT code, VASP or ABINIT gives the forces and stresses, and our own scripts fit the constants to them. Outside our DFT code they also relax the atoms, and they correct VASP's stress for its cutoff."}, "notes": ["Our DFT code strained the relaxed crystal, in RPBE."], "values": {"bulk_modulus_in_GPa": 90, "shear_modulus_in_GPa": 50, "Young's_modulus_in_GPa": 127}, "structure": {"cell": {"a": 11.365, "b": 6.498, "c": 4.916}, "sites": [["Ca", "4c", 0.2218, 0.25, 0.48], ["Mg", "4a", 0, 0, 0], ["Si", "4c", 0.4182, 0.25, 0.9083], ["O", "4c", 0.0499, 0.25, 0.7484], ["O", "4c", 0.4217, 0.25, 0.242], ["O", "8d", 0.1474, 0.5456, 0.2708]], "relaxed_in": "RPBE", "starting_structure": "a measured one from the Crystallography Open Database"}, "notes_on_the_results": {"notes": ["Elastic constants in GPa (atoms relaxed under strains of about 1%, x along a and y in the plane of a and b): C₁₁ = 132, C₁₂ = 62.9, C₁₃ = 46.8, C₂₂ = 160, C₂₃ = 54.3, C₃₃ = 194, C₄₄ = 51.3, C₅₅ = 51.1, C₆₆ = 45.7.", "A polycrystal, by Hill's mean: bulk modulus 89.7 GPa, shear modulus 50.5 GPa, Young's modulus 127 GPa, Poisson's ratio 0.26."]}, "run_times": {"this_calculation": ["Our DFT code, RPBE relaxation in a fixed cell for the elastic constants, 7 runs (28 atoms, 60 k-points): from 9 s (2 steps) to 24 s (5 steps) on 16 vCPUs, summing to 1.9 min."]}}